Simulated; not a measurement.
{"formula": "Cs3KOs2O8", "space_group": "P-3m1", "property": "Mössbauer parameters", "of": {"nucleus": "189Os"}, "method": {"name": "r²SCAN", "program": "dft", "known_error": "These runs use the DFT code's usual PAW data, as the ground state did."}, "notes": ["The parameters are for atoms at rest. Velocities are for the γ ray of 36.2 keV. The coupling is eQVzz, for the ground level's tabulated quadrupole moment Q of +860 mb (Stone, IAEA, INDC(NDS)-0833, 2021).", "The hyperfine field rests on the calculated magnetic order, leaves out its orbital and dipolar parts, which can be as large, and isn't given as a value. It has hardly been tested at this nucleus, and may be several times off.", "The isomer shift is against a source of ¹⁸⁹Ir, from the density at the nucleus by a straight line that is fitted to the measured shifts of 5 sites. So few sites, none of them in an alloy, make the known error itself unsure, and three of them are complex ions, which we calculated in salts of our own choice. We haven't compared this nucleus's calculated couplings with measured ones.", "Spin–orbit coupling is left out, which can move the gradients at and beside Os. In our tests it moved some heavy elements' by next to nothing, and Bi's in Bi₂Se₃ by over half.", "The gradients are those of the magnetic state, whose order, uneven filling of the orbitals or slight distortion can give a site a gradient or an asymmetry that the structure's symmetry forbids.", "The gradient at Os depends on how its open d shell is filled, which spin–orbit coupling, left out here, can change. In our tests on four salts of Fe with nearly degenerate d orbitals, the splittings were mostly 1.6 to 3 times too large.", "The remaining notes are on the crystal's structure and ground state.", "With spin–orbit coupling a gap in r²SCAN is usually too narrow, so it needn't be nearer the real one than the gap without.", "The magnetic orders were compared without spin–orbit coupling, which is strong on Os, and can change which is lowest.", "r²SCAN can choose the wrong magnetic order, or give one to a crystal that really has none."], "caution": "The crystal's structure or ground state is in some doubt; see the notes after the results.", "structure": {"cell": {"a": 6.438, "c": 8.422}, "sites": [["Cs", "1a", 0, 0, 0], ["Cs", "2d", "1/3", "2/3", 0.3438], ["K", "1b", 0, 0, 0.5], ["Os", "2d", "1/3", "2/3", 0.7897], ["O", "2d", "1/3", "2/3", 0.9994], ["O", "6i", 0.185, 0.815, 0.7044]], "relaxed_in": "r²SCAN", "starting_structure": "a calculated one from the Alexandria database"}, "values": {"sites": {"Os": {"isomer_shift_mm_per_s": -1.56, "quadrupole_coupling_mm_per_s": -1.16, "Vzz_1e21_V_per_m2": -1.62, "asymmetry": 0.01, "Vzz_axis": "along c (towards a neighbouring O)", "contact_hyperfine_field_T": null}}}, "ground_state": {"method": "r²SCAN", "program": "dft", "energy_above_hull_meV_per_atom": 20, "magnetic_order": "antiferromagnetic"}, "notes_on_the_results": {"notes": ["At Os the calculation gives a contact hyperfine field of size 66.7 T.", "By Löwdin's projections in the DFT code, Os's d orbitals hold 5.71 electrons, and dxy + dx²−y² − (dxz + dyz)/2 − dz² is +0.19, with z along the axis of Vzz. These counts move charge from anions to cations, so they compare only between sites with like neighbours, and to about 0.03 electron. A positive imbalance makes Vzz more positive, but uneven p orbitals, which aren't counted, often outweigh it.", "The remaining notes are on the crystal's structure and ground state.", "Without a U, the gap in r²SCAN of a compound with moments on an open d shell can be several times too narrow."]}, "run_times": {"this_property": ["r²SCAN single point with electric field gradients (28 atoms, 72 k-points, spin-polarised): 2.2 min on 16 vCPUs (Intel Xeon).", "r²SCAN single point (28 atoms, 72 k-points, spin-polarised): 58 s on 16 vCPUs (Intel Xeon).", "Together these used 51 vCPU-minutes."]}}